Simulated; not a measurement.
{"formula": "SrMgB2O5", "space_group": "P2_1/c", "property": "electronic permittivity and Born charges", "method": {"name": "HSE06 perturbation theory, with the ions held, on the structure from r²SCAN", "program": "dft", "known_error": "In our tests of HSE06 on 19 crystals without moments, the electronic permittivity was typically 2% from the measured one, and at worst 35% too low."}, "notes": ["The indices and the reflectance, at normal incidence, hold well below the gap and above the vibrations, and the polarisability is by Clausius and Mossotti's relation. A single permittivity is a mean over directions, and the single index and the reflectance follow from the mean electronic permittivity. The principal indices are listed lowest first, and the birefringence is their spread.", "Tensors have x along a and y in the plane of a and b, and a Born tensor is that of the atom at its site's listed position, with a row for each direction of the field. An element's sites are numbered in the structure's order.", "The structure's stability wasn't tested in HSE06.", "The remaining notes are on the crystal's structure and ground state.", "The gap in r²SCAN is typically 20 to 30% too narrow, by our tests."], "structure": {"cell": {"a": 6.466, "b": 5.333, "c": 12.036, "beta": 102.59}, "sites": [["Sr", "4e", 0.1852, 0.1097, 0.1905], ["Mg", "4e", 0.347, 0.5857, 0.3945], ["B", "4e", 0.183, 0.0904, 0.4325], ["B", "4e", 0.3558, 0.6334, 0.1172], ["O", "4e", 0.1281, 0.1817, 0.8845], ["O", "4e", 0.1514, 0.6226, 0.8699], ["O", "4e", 0.2849, 0.082, 0.5493], ["O", "4e", 0.3774, 0.6036, 0.2303], ["O", "4e", 0.3978, 0.6493, 0.5666]], "relaxed_in": "r²SCAN", "starting_structure": "a calculated one from the Materials Project"}, "values": {"electronic_permittivity": 2.7, "refractive_index": 1.64, "principal_refractive_indices": [1.589, 1.665, 1.67], "birefringence": 0.081, "reflectance_below_the_gap": 0.059, "electronic_polarisability_Å3_per_formula_unit": 8.73, "electronic_permittivity_tensor": [[2.52, 0, 0], [0, 2.77, 0], [0, 0, 2.79]], "born_charges_e": [{"site": "Sr", "mean": 2.48, "tensor": [[2.49, -0.01, -0.08], [-0.01, 2.57, -0.05], [-0.03, -0.12, 2.4]]}, {"site": "Mg", "mean": 2.12, "tensor": [[1.95, -0.1, -0.06], [-0.11, 2.2, 0.05], [-0.13, 0.07, 2.2]]}, {"site": "B1", "mean": 2.08, "tensor": [[0.91, -0.15, 0.45], [-0.17, 2.61, -0.18], [0.44, -0.03, 2.73]]}, {"site": "B2", "mean": 2.03, "tensor": [[0.93, 0.59, -0.12], [0.57, 2.37, -0.03], [-0.12, 0.21, 2.79]]}, {"site": "O1", "mean": -1.78, "tensor": [[-1.41, -0.2, -0.12], [-0.23, -2.32, -0.37], [-0.12, -0.39, -1.6]]}, {"site": "O2", "mean": -1.74, "tensor": [[-1.3, 0.06, -0.05], [0.1, -2.14, 0.34], [-0.06, 0.39, -1.78]]}, {"site": "O3", "mean": -1.71, "tensor": [[-0.91, 0.25, -0.31], [0.25, -1.69, 0.44], [-0.32, 0.48, -2.54]]}, {"site": "O4", "mean": -1.76, "tensor": [[-1.3, -0.07, 0.09], [-0.08, -1.48, 0.17], [0.09, 0.12, -2.49]]}, {"site": "O5", "mean": -1.73, "tensor": [[-1.36, 0.33, 0.21], [0.32, -2.12, -0.32], [0.24, -0.26, -1.7]]}]}, "ground_state": {"method": "r²SCAN", "program": "dft", "energy_above_hull_meV_per_atom": 0, "magnetic_order": "none"}, "run_times": {"this_property": ["HSE06 single point (36 atoms, 9 k-points): 17 s on 16 vCPUs (AMD EPYC).", "HSE06 DFPT permittivity and Born charges with their ground state (36 atoms, 9 k-points): 9.2 min on 16 vCPUs (AMD EPYC).", "Together these used 2.5 vCPU-hours."]}}